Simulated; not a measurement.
{"fragment": "tmm", "formula": "C4H6", "abbreviations": {"tmm": "trimethylenemethane, C4H6"}, "face": "θ-CuAl₂(001)", "about": "Part of a network of reactions for the thermal atomic layer deposition of CuAl2 on itself. The slab was cut from the crystal at rev-vdW-DF2's lattice (a = 6.044, c = 4.870 Å), and is 7.1 Å thick, with its lowest 55% of atoms held and Al outermost. In rev-vdW-DF2 it had the lowest surface energy of 29 endings of 9 low-index faces that aren't polar, each in its smallest cell, at chemical potentials midway between those of the film's equilibria with its two neighbouring solids. In rev-vdW-DF2's tests of this slab with Cl, CO and an adatom, a finer k-mesh than the energies' moved an energy of adsorption by up to 0.07 eV (5.8%), a wider cell (where the site was the same) by 0.02 eV (1.8%), and more held layers by 0.10 eV (8.0%), where the percentages are of those energies' mean size. The film is taken to be this form of the crystal, though it may grow in another, or be amorphous.", "method": "Plane-wave PAW DFT. rev-vdW-DF2 made the structures and vibrations, from starts that learned potentials proposed, and r²SCAN+rVV10, optB88-vdW and RPBE are single points on those structures. optB88-vdW is close kin to rev-vdW-DF2, so their agreement shows little, and RPBE has no dispersion, so it binds large fragments too weakly. A star marks what is adsorbed. Each fragment is alone in its cell on a clean face, where a film that grows is crowded and rough. Energies are electronic, with no zero-point energy unless they say so. The slab is Al64Cu24, with its lowest 48 atoms held, in a cell of 1.46 nm² by 22.5 Å, with a dipole correction. Its k-mesh is 3×3 for structures and 3×3 for energies, which are extrapolated from a Gaussian smearing of 0.2 eV. Each energy had a search for lower electronic states. rev-vdW-DF2's also tested for a magnet, and the other methods have spin only where it found one. Free molecules and solids were relaxed in rev-vdW-DF2 too, in cells and meshes of their own, and each method has one cutoff for them and the slab. Atoms count as bonded within 1.22 times the sum of their covalent radii plus 0.1 Å, and hollows of different stacking aren't told apart. Wavenumbers are with the slab held still, so by the reduced mass the stretch of a bond to one of its atoms is too low, by up to about half where that atom is much the lighter.", "search": "The learned potential PET-MAD relaxed 112 starts, which were made by docking it at random sites. It then tried 64 changes to the lowest. Another learned potential relaxed 144 more starts. DFT relaxed 2 of the proposed structures.", "known_errors": ["Against 9 binding energies of H, O and small molecules on Ru, Rh and Ir, derived from measurements, the mean absolute error was 0.33 eV (29% of the mean size) in rev-vdW-DF2, 0.49 (43%) in r²SCAN+rVV10, 0.33 (29%) in optB88-vdW and 0.29 (25%) in RPBE. In rev-vdW-DF2, all of them were too strong. RPBE's error is mostly that of NH₃ and two alkanes, which it binds too weakly or not at all. In rev-vdW-DF2, 7 differences between them of over 0.2 eV (0.61 on average) were 25% off, and 100% had the right sign. So rev-vdW-DF2 missed our pass mark (0.2 eV and 25%, with differences under 50% off and 85% right in sign). Trends between faces are barely tested. No measured case had a halogen, a precursor or a large ligand, or was on Mo or a compound.", "A random 75 early fragments were searched again, about three times as hard and from another seed. In rev-vdW-DF2 that found a state over 0.1 eV lower (3% of a mean formation energy) in 6 of them, by at most 0.8 eV. The larger ones among them had had about 50 to 65 starts on PET-MAD, where later ones have 112."], "first_starts_that_became_something_else_on_PET-MAD": {"cyclo[C(CH2)CH2CH2]*": 3}, "formation_energy_eV": {"reaction": "4 CH4(g) → tmm* + 5 H2(g)", "rev-vdW-DF2": 2.46, "r²SCAN+rVV10": 2.7, "optB88-vdW": 2.34, "RPBE": 3.64, "range": "1.30 eV, 47% of their mean size (0.36 eV without RPBE)", "signs": "agree"}, "in_rev-vdW-DF2": {"bonded": "C to 1 Al (×3)", "bonds_to_the_slab_Å": {"C1–Al(s)": [2.13], "C5–Al(s)": [2.07], "C8–Al(s)": [2.07]}, "own_bonds_Å": {"C1–C4": 1.43, "C4–C5": 1.45, "C4–C8": 1.45}, "bader_charge_e": -1.51, "bader_charges_e": {"C1": -0.5, "C4": -0.01, "C5": -0.56, "C8": -0.56}, "work_function_eV": {"clean": 4.06, "with_it": 3.82}, "largest_move_of_a_slab_atom_Å": 0.54, "poses_and_their_eV_above_it_on_the_structures_mesh": [["C to 1 Al (×3)", 0.0], ["C to 1 Al (×3)", 0.32]], "structure_Å": "C1 0.00 0.00 2.31; H2 -0.99 0.31 2.68; H3 0.31 -0.99 2.68; C4 1.01 1.01 2.33; C5 2.40 0.64 2.22; H6 2.64 -0.34 2.67; H7 3.11 1.42 2.55; C8 0.64 2.40 2.22; H9 -0.34 2.64 2.67; H10 1.42 3.11 2.55; Al(s) -0.44 -0.44 0.28; Al(s) 2.84 0.30 0.23; Al(s) 0.30 2.84 0.23"}, "run_times": ["a search for a fragment's poses with the learned potential PET-MAD (98 atoms): 412 s on 16 vCPUs (AMD EPYC).", "relaxations with a learned potential, and not DFT (98 atoms): 20 s on one shared H100.", "rev-vdW-DF2 relaxation of a slab, 3 runs (88 to 98 atoms): 45 to 209 s each on 16 vCPUs (AMD EPYC, Intel Xeon).", "rev-vdW-DF2 single point on a slab, with a search for lower electronic states, 3 runs (88 to 98 atoms): 23 to 246 s each on 16 vCPUs (AMD EPYC).", "r²SCAN+rVV10 single point on a slab, with a search for lower electronic states, 2 runs (88 to 98 atoms): 96 to 359 s each on 16 vCPUs (AMD EPYC).", "optB88-vdW single point on a slab, with a search for lower electronic states, 2 runs (88 to 98 atoms): 29 to 70 s each on 16 vCPUs (AMD EPYC).", "RPBE single point on a slab, with a search for lower electronic states, 2 runs (88 to 98 atoms): 28 to 78 s each on 16 vCPUs (AMD EPYC, Intel Xeon).", "rev-vdW-DF2 force constants of an adsorbate by finite differences in the DFT code, 2 runs (98 atoms): 650 to 1,420 s each on 16 vCPUs (AMD EPYC)."]}